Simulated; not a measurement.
{"formula": "Sc3CrO6", "space_group": "R-3", "property": "electric field gradients and quadrupole couplings", "method": {"name": "r²SCAN+U (U = 1 eV on Cr)", "program": "dft", "known_error": "In our tests on 74 crystals, none a known magnet or with a U, 83 quadrupole couplings lay typically 10% from the measured ones, but small ones can be far off, and in four salts with nearly degenerate d orbitals Fe's Mössbauer splittings were mostly 1.6 to 3 times too large."}, "notes": ["The gradients are for atoms at rest. Vzz is the tensor's principal value of largest size. A coupling is the size of eQVzz/h, for the isotope's tabulated quadrupole moment Q (Stone, IAEA, INDC(NDS)-0833, 2021). A site's number counts its element's sites in the structure's order.", "The gradients are those of the magnetic state, whose order, uneven filling of the orbitals or slight distortion can give a site a gradient or an asymmetry that the structure's symmetry forbids. Where it makes a site's atoms differ, the largest is given. An NQR line leaves out the hyperfine field of that order, which would split it.", "The remaining notes are on the crystal's structure and ground state.", "In our tests on oxides, the gap in r²SCAN with a U missed measured ones by 0.5 eV on average, and was about as often too wide as too narrow.", "r²SCAN+U can choose the wrong magnetic order, or give one to a crystal that really has none."], "caution": "The crystal's structure or ground state is in some doubt; see the notes after the results.", "structure": {"cell": {"a": 8.773, "c": 10.225}, "sites": [["Sc", "18f", 0.0426, 0.2673, 0.2051], ["Cr", "3a", 0, 0, 0], ["Cr", "3b", 0, 0, 0.5], ["O", "18f", 0.0247, 0.2087, 0.4009], ["O", "18f", 0.0274, 0.1867, 0.8784]], "relaxed_in": "r²SCAN+U (U = 1 eV on Cr)", "starting_structure": "a calculated one from the Alexandria database"}, "values": {"sites": {"Sc": {"Vzz_1e21_V_per_m2": -3.13, "asymmetry": 0.55, "Vzz_axis": "at 85° to its shortest bond (to O)", "isotope": "45Sc", "quadrupole_coupling_size_MHz": 16.6, "highest_NQR_line_MHz": 3.45}, "Cr1": {"Vzz_1e21_V_per_m2": -1.17, "asymmetry": 0.0, "isotope": "53Cr", "quadrupole_coupling_size_MHz": 4.24, "highest_NQR_line_MHz": 2.12}, "Cr2": {"Vzz_1e21_V_per_m2": 1.26, "asymmetry": 0.0, "isotope": "53Cr", "quadrupole_coupling_size_MHz": 4.58, "highest_NQR_line_MHz": 2.29}, "O1": {"Vzz_1e21_V_per_m2": 2.69, "asymmetry": 0.34, "isotope": "17O", "quadrupole_coupling_size_MHz": 1.66, "highest_NQR_line_MHz": 0.489}, "O2": {"Vzz_1e21_V_per_m2": 2.09, "asymmetry": 0.66, "isotope": "17O", "quadrupole_coupling_size_MHz": 1.29, "highest_NQR_line_MHz": 0.362}}}, "ground_state": {"method": "r²SCAN+U", "program": "dft", "energy_above_hull_meV_per_atom": 0, "magnetic_order": "ferromagnetic", "kind_of_order_is_decided_in_this_method": false}, "notes_on_the_results": {"notes": ["The remaining notes are on the crystal's structure and ground state.", "The magnetic order is undecided, since the lowest states are too close to rank with confidence.", "The gap depends on the order: in r²SCAN+U and on the same k-points, another state, with opposed spins and no net moment, has a gap that is 0.24 eV wider."]}, "run_times": {"this_property": ["r²SCAN+U single point with electric field gradients (20 atoms, 6×6×6 k-mesh, spin-polarised): 22 s on 16 vCPUs (AMD EPYC)."]}}